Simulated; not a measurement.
{"formula": "Ca4Bi2O", "space_group": "I4/mmm", "property": "point defect", "of": {"defect": "Bi vacancy"}, "method": {"name": "r²SCAN+rVV10 supercell at one k-point, searched from several starting structures in PBEsol, corrected for its size, and set against HSE06's band edges", "program": "VASP 6.6.1, with our DFT code for the band edges and the permittivity, and pydefect 0.10.1 for the correction", "known_error": "Seven anion vacancies' levels were 0.6 eV from measured ones on average; formation energies were 0.5 eV off for Schottky and Frenkel pairs, nearly all in halides, and a like calculation of neutral oxygen vacancies was 0.8 eV off."}, "notes": ["Charges from +3 to −1 were calculated, in a supercell of 49 atoms whose images lie 10.5 Å apart. There, at one mean-value k-point, away from Γ, VASP relaxed eleven defect structures with PBEsol, and then, with r²SCAN+rVV10, the best at each charge that the defect held. A relaxation stops, often at its first step in the second functional, once it is predicted to gain under 4 meV more in the first or 8 meV in the second, and that gain is counted. One that runs out of steps may have up to 50 meV left. The size correction (after Kumagai and Oba) uses a static permittivity of 18 to 44 by axis.", "The remaining notes are on the crystal's structure and ground state.", "Without spin–orbit coupling, the gap in r²SCAN+rVV10 of a compound of Pb, Bi or Po can be far wider than the real one, as it is in PbTe and Bi₂Te₃.", "With spin–orbit coupling a gap in r²SCAN+rVV10 is usually too narrow, so it needn't be nearer the real one than the gap without."], "caution": "Some of these results are doubtful; see the notes after them.", "structure": {"cell": {"a": 4.715, "c": 16.432}, "sites": [["Ca", "4c", 0, 0.5, 0], ["Ca", "4e", 0, 0, 0.1632], ["Bi", "4e", 0, 0, 0.3594], ["O", "2a", 0, 0, 0]], "relaxed_in": "r²SCAN+rVV10", "starting_structure": "a calculated one from the Materials Project"}, "values": {"host_band_gap_eV": 1.43, "stable_charges": [2, 1, 0], "transition_levels": [{"charges": "+2/+1", "above_valence_band_eV": 0.39, "below_conduction_band_eV": 1.04}, {"charges": "+1/0", "above_valence_band_eV": 1.38, "below_conduction_band_eV": 0.05}], "formation_energy_with_fermi_level_at_valence_band_top_eV": {"+3": -0.15, "+2": -0.46, "+1": -0.07, "0": 1.3, "-1": 3.34}, "formation_energy_with_fermi_level_in_mid_gap_eV": 0.64, "growth_for_these_energies": {"favours_the_defect": "most", "chemical_potentials_from_elements_at_0_K_eV": {"Bi": -2.87}, "in_equilibrium_with": ["elemental Ca", "solid CaO from the Materials Project"]}, "opposite_growth": {"chemical_potentials_from_elements_at_0_K_eV": {"Bi": 0.0}, "in_equilibrium_with": ["elemental Bi"], "adds_to_formation_energy_eV": 2.87}, "unpaired_electrons": {"+2": 1, "+1": 0, "0": 1}, "capture_of_a_carrier": {"charge_before": 2, "captures": "electron", "zero_phonon_line_eV": 1.04, "relaxation_energy_eV": 0.32, "mean_phonon_energy_meV": 25, "huang_rhys_factor": 12.8, "classical_barrier_to_nonradiative_capture_eV": 0.4, "emission_peak_if_radiative_eV": 0.72, "emission_width_at_300_K_eV": 0.31}}, "ground_state": {"method": "r²SCAN+rVV10", "program": "our DFT code", "energy_above_hull_meV_per_atom": 0, "magnetic_order": "none"}, "notes_on_the_results": {"notes": ["Aligned by the mean electrostatic potential, HSE06's valence-band top lies 0.15 eV below r²SCAN+rVV10's, and its conduction-band bottom 0.16 eV above r²SCAN+rVV10's, whose gap is 1.11 eV with the supercell's settings. These values leave out spin–orbit coupling, which narrows the ground state's gap by 0.52 eV. Unless it is said below, a deep level stays put while those edges move, so its depth changes by that edge's shift.", "At a charge of +2, with one unpaired electron, its 9 nearest Ca (at first 3.22 to 3.35 Å away) move about 0.1 Å outwards. At a charge of +1, its 9 nearest Ca (at first 3.22 to 3.35 Å away) move by up to 0.1 Å outwards and 0.5 Å inwards. At a charge of 0, with one unpaired electron and 50% of the atoms' spin on four Ca, its 9 nearest Ca (at first 3.22 to 3.35 Å away) move by up to 0.1 Å outwards and 0.7 Å inwards.", "At a charge of +2 the defect can capture an electron from the conduction-band bottom, which frees 1.04 eV. The atoms then move, by 4.8 amu^½ Å in mass-weighted distance, and give 0.32 eV to phonons, so the emission peaks at 0.72 eV. Of that relaxation, 0.13 eV is the correction for the cell's size, mostly for the ions' polarisation beyond it. The motion and its forces are only those within the cell. By the forces that set off that motion, the phonons' mean energy is 25 meV, and so the Huang–Rhys factor is 13. That makes the band 0.21 eV wide at half its height in the cold, and 0.31 eV at 300 K. The two states' parabolas cross 0.40 eV up, which is the classical barrier to capture without light. Any error in HSE06's gap passes into these energies. Stiff modes rule the phonons' mean energy, so the Huang–Rhys factor is a lower bound. In our tests in GaN, this method's emission peaks were 0.15 to 0.9 eV too low.", "O₂ is taken as no richer than at 1000 K and 1 bar, and all else is at 0 K. With the Fermi level less than 0.23 eV above the valence-band top its energy is below zero, so it would form until it had pushed the Fermi level back.", "At a charge of −1, where it isn't stable, the last carriers may be the band's own, which only so small a cell holds near the defect."]}, "run_times": {"this_property": ["Our DFT code, r²SCAN single point, 2 runs (7 atoms): 5 s (75 k-points) and 6 s (243 k-points) on 4 vCPUs (AMD EPYC).", "Our DFT code, r²SCAN single point with band energies, 4 runs (7 atoms): from 5 s (75 k-points, bands at 12 k-points) to 8 s (75 k-points, bands at 39 k-points) on 4 vCPUs (AMD EPYC), summing to 25 s.", "Our DFT code, HSE06 single point with band energies (7 atoms, 147 k-points, bands at 3 k-points): 61 s on 16 vCPUs (AMD EPYC).", "Our DFT code, r²SCAN DFPT Γ-point phonons, permittivity and Born charges with their ground state (7 atoms, 147 k-points, 1,176-point k-mesh for the density and further k-points of its own for the field's response): 82 s on 16 vCPUs (AMD EPYC).", "Our DFT code, r²SCAN DFPT Γ-point phonons with their ground state (7 atoms, 512 k-points): 41 s on 16 vCPUs (AMD EPYC).", "pydefect, finite-size charge corrections, 15 runs: 2 to 3 s each on 4 vCPUs, summing to 38 s.", "Its runs, timed or not, include those on the perfect crystal, and any on an element, but not those behind its hull of competing phases."]}}